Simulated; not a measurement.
{"material": "amorphous SiO₂/largely crystalline HfO₂ with an oxide layer of 50% Po and 50% Ti", "family": "dipole layers between amorphous silica and largely crystalline hafnia", "design": {"dopant": "Po", "codopant": "Ti", "share": 50}, "added_cations_1e14_per_cm2": {"Po": 3.63, "Ti": 3.63}, "method": "Learned potentials made this structure. NEP89 quenched the two films, and PET-MAD relaxed them, and then, with every mass set to 25 u, melted the middle of the stack at 5000 K, held it at 3200 K for 4.5 ps, cooled it to 1400 K in 9 ps and then to 100 K, and relaxed it. r²SCAN at 500 eV (PAW, Γ point, dipole correction) then relaxed it for up to 12 steps, towards 0.12 eV/Å. Atoms tagged 0 stayed where the potentials put them, and those tagged 2 moved as one body. The undoped stacks' and crystalline oxides' values were calculated beforehand in the DFT code, with the same PAW files. A threshold shift is the vacuum step of a blank, which is the same stack with a layer of HfO₂, less this stack's.", "check_against_measurements": "This method missed its check: for six elements, differences between mean shifts were 0.32 V off, where 0.25 was allowed and predicting no change gives 0.44. That supports a large change's direction, and not its size. The other quantities are unchecked. No measured shift was compared for Po. Measured with Ti alone, in other stacks: about +0.25 V for 1 nm of its oxide (Maeng et al., Applied Physics Letters 96, 082905, 2010).", "limits": "There is no silicon channel, gate metal or fixed charge, and the layer was put at the interface by hand. The potentials have no explicit long-range electrostatics. PET-MAD's energies favour large dipoles more than r²SCAN's do, so it probably exaggerates differences between layers. The slab's free faces can set its gap. The melt's height is fixed by an assumed volume for each oxide, which the added thickness mostly repeats.", "note": "This is one small glass. Its step scatters from glass to glass by 0.6 to 1.2 V, depending on the layer, so only the mean of many is a prediction. A state's shares are as the DFT code divides it among the atoms, and another division would give other shares.", "zero_of_the_shifts": "The blank only adds HfO₂ to HfO₂, which should shift nothing, yet its vacuum step lies 0.26 ± 0.05 V from that of the stack with no layer, for an unknown cause. So the zero of these shifts is unsure by about that much, and those from the blank were mostly more negative than the measured ones.", "threshold_shift_of_all_cells_V": {"mean": -0.823, "standard_error": 0.069, "cells": 125, "mean_from_the_stack_with_no_layer": -0.55}, "r2SCAN": {"vacuum_step_hafnia_less_silica_eV": -0.885, "slab_gap_eV": 2.939, "highest_filled_state_shares": {"Si": 0.0, "O": 0.85, "Hf": 0.03, "Po": 0.1, "Ti": 0.02}, "lowest_empty_state_shares": {"Si": 0.01, "O": 0.35, "Hf": 0.01, "Po": 0.31, "Ti": 0.31}, "threshold_shift_V": -0.968, "largest_force_left_eV_per_angstrom": 0.139, "dopants": {"Po": {"effective_coordination_number": 3.39, "oxygen_bond_angstrom": 2.061, "share_of_its_oxygens_on_Si": 0.29, "share_of_its_oxygens_on_Hf": 0.29}, "Ti": {"effective_coordination_number": 4.25, "oxygen_bond_angstrom": 1.867, "share_of_its_oxygens_on_Si": 0.19, "share_of_its_oxygens_on_Hf": 0.31}}, "Si_O_Si_bridges": 43, "oxygens_on_one_Si": 10, "O_O_bonds": 0}, "structure_from_the_learned_potentials": {"cell_angstrom": [10.5, 10.5, 29.0], "elements": "Si Si Si O O O O O Si O O O O O O O O O Si O Si O O O Si O O O O O Si O Si O O Si Si O Si Si Si O O O Si O O O Si O O Si O Si Si O O O O O O O O Si O O O Si Si O Si Si Hf O O Hf Hf O Hf O O O O O O Hf O Hf O Hf Hf O O Hf Hf O O O O Hf O O Hf O O O O Hf Hf Hf O Hf O O O O O Hf O O O O O Hf O Hf Hf O Hf O O O Hf O Hf O O O O O Hf O O O O Po O Po Po O Ti Po O O Ti Ti O O Ti O O O O O O O O O", "tags": "101000110010010110110100101010110101100011110110011011010001100101011000122122212221121222221212122211121121112211112121112121221111222221211121111111111111111111111111", "positions_angstrom": [[5.216, 9.496, 10.589], [5.356, 6.507, 5.765], [5.528, 1.627, 9.071], [4.18, 5.397, 5.604], [1.628, 4.806, 5.532], [1.114, 8.47, 7.699], [4.898, 2.658, 10.116], [4.368, 3.831, 12.384], [8.049, 5.33, 5.976], [6.78, 2.412, 8.429], [7.744, 3.033, 14.228], [6.089, 2.103, 5.912], [2.906, 4.525, 7.828], [3.778, 1.327, 12.0], [0.042, 10.028, 5.9], [8.401, 3.427, 11.64], [4.521, 5.588, 17.865], [6.75, 5.894, 5.171], [2.875, 5.617, 9.056], [2.43, 5.564, 12.302], [1.043, 8.726, 6.106], [5.468, 8.151, 9.693], [2.514, 9.02, 5.547], [9.442, 9.755, 8.233], [0.546, 1.051, 9.447], [4.476, 9.098, 7.451], [3.586, 9.685, 10.579], [7.927, 3.803, 6.485], [6.921, 3.611, 17.164], [8.487, 1.21, 6.682], [9.552, 3.613, 10.53], [1.965, 1.38, 10.182], [0.017, 8.71, 8.856], [0.42, 4.09, 11.313], [3.513, 2.834, 5.891], [9.175, 0.09, 14.067], [7.787, 2.406, 12.754], [0.571, 7.324, 5.446], [4.574, 1.642, 6.264], [4.758, 7.742, 8.285], [4.87, 2.47, 11.715], [0.585, 9.898, 9.879], [5.914, 0.242, 9.813], [5.807, 9.486, 12.114], [0.358, 5.767, 5.885], [9.926, 2.092, 10.036], [1.139, 7.845, 13.934], [5.62, 6.753, 7.347], [9.351, 6.058, 8.411], [1.492, 5.905, 9.889], [9.132, 4.775, 9.444], [4.083, 9.208, 5.87], [3.969, 5.241, 10.195], [1.041, 5.61, 11.445], [9.804, 0.37, 7.104], [9.697, 7.392, 9.279], [4.896, 7.964, 5.145], [0.142, 5.61, 7.506], [4.504, 1.344, 7.869], [6.313, 2.031, 12.236], [10.412, 6.518, 12.125], [0.369, 1.413, 7.808], [4.37, 0.25, 5.446], [3.966, 5.281, 11.817], [9.456, 5.36, 5.15], [5.226, 4.783, 14.912], [3.315, 7.041, 8.451], [2.717, 0.374, 11.245], [5.252, 9.701, 13.653], [8.207, 6.273, 7.297], [3.06, 4.377, 6.204], [7.349, 2.369, 6.893], [6.91, 9.69, 16.6], [9.92, 5.161, 23.798], [6.423, 7.968, 23.854], [8.284, 0.01, 19.72], [1.173, 9.119, 23.423], [9.922, 10.411, 23.8], [8.17, 3.868, 23.427], [2.113, 4.634, 16.015], [1.172, 7.649, 22.032], [1.17, 5.125, 21.84], [2.92, 5.161, 23.794], [6.237, 9.003, 14.77], [8.624, 8.768, 16.831], [2.922, 1.286, 22.324], [9.775, 9.128, 19.465], [8.173, 9.118, 23.427], [6.418, 2.718, 23.855], [6.42, 1.282, 22.329], [1.171, 3.869, 23.422], [8.169, 2.398, 22.041], [9.791, 3.302, 16.778], [2.922, 6.535, 22.324], [8.098, 5.31, 19.684], [4.68, 10.374, 21.842], [4.613, 0.857, 18.498], [2.922, 7.971, 23.85], [4.677, 5.126, 21.842], [4.672, 3.869, 23.425], [6.639, 3.9, 19.738], [9.704, 3.957, 19.713], [1.263, 10.038, 19.627], [8.172, 7.648, 22.038], [4.165, 3.029, 16.827], [0.147, 3.882, 14.379], [8.17, 5.122, 21.844], [7.97, 2.428, 16.099], [9.783, 7.653, 17.995], [2.897, 1.957, 18.313], [4.674, 7.65, 22.036], [9.919, 1.283, 22.327], [2.889, 5.967, 20.117], [0.165, 0.736, 14.489], [6.374, 6.397, 20.24], [6.471, 1.035, 20.211], [8.171, 10.373, 21.845], [6.016, 2.404, 18.488], [6.421, 5.159, 23.801], [10.013, 1.099, 20.24], [1.251, 8.663, 17.895], [1.715, 10.403, 12.447], [1.17, 10.374, 21.84], [10.199, 2.388, 18.588], [9.924, 7.971, 23.85], [4.975, 9.888, 19.615], [4.675, 9.119, 23.425], [1.169, 2.398, 22.033], [0.993, 5.163, 19.669], [2.736, 2.357, 14.436], [6.273, 1.164, 16.646], [1.528, 3.446, 18.724], [6.423, 6.533, 22.328], [4.672, 2.4, 22.035], [9.92, 6.534, 22.326], [6.422, 10.409, 23.803], [2.923, 10.412, 23.793], [7.957, 6.456, 13.608], [2.919, 2.721, 23.848], [1.062, 0.923, 18.15], [4.828, 5.059, 19.771], [2.652, 1.061, 20.175], [9.922, 2.721, 23.852], [9.947, 6.468, 20.188], [4.808, 8.847, 17.664], [1.031, 2.401, 13.422], [8.231, 0.411, 15.343], [6.007, 6.55, 14.171], [2.062, 9.481, 14.348], [0.592, 5.932, 17.822], [3.918, 5.032, 16.197], [3.187, 7.627, 17.85], [3.11, 9.026, 19.721], [10.079, 6.349, 15.352], [4.103, 1.664, 15.541], [9.735, 7.207, 13.744], [4.994, 0.667, 14.224], [5.069, 6.35, 12.336], [0.357, 4.838, 16.074], [3.584, 6.872, 15.858], [8.699, 1.033, 12.804], [3.861, 8.83, 13.588], [8.321, 6.323, 18.062], [9.263, 9.025, 13.72], [8.362, 1.432, 18.211], [4.264, 3.208, 19.333], [3.08, 0.678, 16.496], [6.859, 9.451, 18.767]]}, "structure_after_r2SCAN": {"cell_angstrom": [10.5, 10.5, 29.0], "elements": "Si Si Si O O O O O Si O O O O O O O O O Si O Si O O O Si O O O O O Si O Si O O Si Si O Si Si Si O O O Si O O O Si O O Si O Si Si O O O O O O O O Si O O O Si Si O Si Si Hf O O Hf Hf O Hf O O O O O O Hf O Hf O Hf Hf O O Hf Hf O O O O Hf O O Hf O O O O Hf Hf Hf O Hf O O O O O Hf O O O O O Hf O Hf Hf O Hf O O O Hf O Hf O O O O O Hf O O O O Po O Po Po O Ti Po O O Ti Ti O O Ti O O O O O O O O O", "tags": "101000110010010110110100101010110101100011110110011011010001100101011000122122212221121222221212122211121121112211112121112121221111222221211121111111111111111111111111", "positions_angstrom": [[5.187, 9.523, 10.6], [5.356, 6.507, 5.765], [5.532, 1.628, 9.068], [4.18, 5.397, 5.604], [1.628, 4.806, 5.532], [1.114, 8.47, 7.699], [4.943, 2.681, 10.112], [4.598, 3.93, 12.379], [8.049, 5.33, 5.976], [6.78, 2.412, 8.429], [7.591, 3.263, 14.126], [6.089, 2.103, 5.912], [2.906, 4.525, 7.828], [3.735, 1.481, 11.981], [0.042, 10.028, 5.9], [8.32, 3.477, 11.555], [4.211, 6.0, 17.789], [6.75, 5.894, 5.171], [2.872, 5.61, 9.042], [2.422, 5.439, 12.263], [1.043, 8.726, 6.106], [5.431, 8.174, 9.708], [2.514, 9.02, 5.547], [9.442, 9.755, 8.233], [0.511, 1.043, 9.455], [4.476, 9.098, 7.451], [3.57, 9.767, 10.621], [7.927, 3.803, 6.485], [6.696, 3.95, 17.015], [8.487, 1.21, 6.682], [9.52, 3.598, 10.492], [1.895, 1.398, 10.234], [0.017, 8.71, 8.856], [0.397, 4.032, 11.281], [3.513, 2.834, 5.891], [9.221, 0.269, 14.157], [7.766, 2.501, 12.726], [0.571, 7.324, 5.446], [4.574, 1.642, 6.264], [4.758, 7.742, 8.285], [4.925, 2.513, 11.711], [0.566, 9.889, 9.894], [5.916, 0.244, 9.815], [5.757, 9.53, 12.148], [0.358, 5.767, 5.885], [9.854, 2.064, 10.011], [1.12, 7.885, 13.538], [5.62, 6.753, 7.347], [9.351, 6.058, 8.411], [1.487, 5.873, 9.861], [9.127, 4.766, 9.412], [4.083, 9.208, 5.87], [3.961, 5.192, 10.156], [1.029, 5.552, 11.405], [9.804, 0.37, 7.104], [9.696, 7.394, 9.271], [4.896, 7.964, 5.145], [0.142, 5.61, 7.506], [4.504, 1.344, 7.869], [6.327, 1.936, 12.243], [10.366, 6.462, 12.006], [0.369, 1.413, 7.808], [4.37, 0.25, 5.446], [3.979, 5.286, 11.77], [9.456, 5.36, 5.15], [4.979, 5.362, 14.896], [3.315, 7.041, 8.451], [2.698, 0.448, 11.31], [5.153, 9.799, 13.673], [8.207, 6.273, 7.297], [3.06, 4.377, 6.204], [7.349, 2.369, 6.893], [6.832, 10.029, 16.563], [9.593, 5.556, 23.73], [6.096, 8.363, 23.785], [7.957, 0.408, 19.666], [0.846, 9.514, 23.354], [9.595, 10.806, 23.731], [7.844, 4.264, 23.359], [1.924, 4.803, 16.095], [0.845, 8.044, 21.964], [0.843, 5.52, 21.772], [2.593, 5.556, 23.725], [6.183, 9.188, 14.801], [8.496, 9.086, 16.833], [2.595, 1.681, 22.255], [9.453, 9.517, 19.516], [7.847, 9.513, 23.358], [6.092, 3.114, 23.786], [6.094, 1.677, 22.261], [0.844, 4.264, 23.354], [7.842, 2.793, 21.972], [9.534, 3.64, 16.711], [2.595, 6.93, 22.256], [7.76, 5.662, 19.617], [4.353, 10.77, 21.773], [4.299, 1.215, 18.383], [2.596, 8.366, 23.781], [4.35, 5.521, 21.774], [4.345, 4.264, 23.356], [6.3, 4.275, 19.578], [9.381, 4.327, 19.643], [0.931, 10.442, 19.612], [7.845, 8.043, 21.97], [4.05, 3.316, 16.804], [0.084, 3.967, 14.36], [7.844, 5.517, 21.775], [7.757, 2.73, 16.026], [9.517, 7.976, 18.114], [2.588, 2.334, 18.218], [4.347, 8.045, 21.967], [9.592, 1.678, 22.258], [2.567, 6.359, 20.036], [0.218, 0.843, 14.609], [6.048, 6.764, 20.163], [6.146, 1.409, 20.117], [7.844, 10.768, 21.776], [5.652, 2.814, 18.3], [6.094, 5.554, 23.733], [9.682, 1.503, 20.175], [0.923, 9.028, 17.94], [1.798, 10.479, 12.582], [0.843, 10.77, 21.772], [9.895, 2.744, 18.538], [9.598, 8.366, 23.782], [4.659, 10.28, 19.535], [4.348, 9.514, 23.356], [0.842, 2.793, 21.964], [0.666, 5.501, 19.608], [2.783, 2.77, 14.337], [6.026, 1.479, 16.485], [1.208, 3.805, 18.674], [6.096, 6.928, 22.259], [4.345, 2.795, 21.966], [9.594, 6.929, 22.257], [6.095, 10.804, 23.734], [2.596, 10.807, 23.724], [7.924, 6.62, 13.344], [2.593, 3.116, 23.78], [0.758, 1.287, 18.096], [4.505, 5.422, 19.712], [2.348, 1.457, 20.091], [9.595, 3.116, 23.783], [9.634, 6.856, 20.1], [4.424, 9.136, 17.734], [1.029, 2.472, 13.49], [8.164, 0.686, 15.329], [6.001, 6.841, 13.903], [2.07, 9.316, 14.378], [0.341, 6.301, 17.765], [3.618, 5.56, 16.126], [2.788, 7.981, 17.994], [2.764, 9.402, 19.744], [9.978, 6.515, 15.141], [3.977, 1.918, 15.536], [9.706, 7.346, 13.554], [4.682, 0.704, 14.228], [4.998, 6.475, 12.168], [0.172, 5.045, 15.984], [2.973, 7.316, 15.876], [8.819, 1.245, 12.879], [3.88, 8.751, 13.625], [8.036, 6.652, 17.996], [9.269, 9.202, 13.791], [8.104, 1.734, 18.074], [3.92, 3.597, 19.259], [2.759, 1.066, 16.387], [6.576, 9.834, 18.668]]}, "run_times": ["melt and quench of 2 cells with the learned potential PET-MAD, 64 runs (168 atoms): 2,137 to 4,847 s each on 4 vCPUs (AMD EPYC, Intel Xeon).", "r²SCAN relaxation, 127 runs (168 atoms): 443 to 2,405 s each on 16 vCPUs (AMD EPYC, Intel Xeon).", "HSE06 single point, 4 runs (168 atoms): 873 to 1,854 s each on 16 vCPUs (AMD EPYC, Intel Xeon)."]}